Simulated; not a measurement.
{"formula": "BaSrCrO4", "space_group": "P2_1/m", "property": "magnetic ordering temperature, exchange couplings and magnons", "method": {"name": "r²SCAN+U (U = 1 eV on Cr) fit to collinear orders' energies, with a classical Monte Carlo", "program": "The DFT code and UppASD 6.0.2", "known_error": "On oxides and fluorides with a U it was mostly too low, and came within a quarter of the measured ordering temperature for 7 of 9 in our first test but only 1 of 11 in a second, where it gave 0.1 to 2 times the measured one, and it was far too high for a ferromagnetic iodide."}, "notes": ["These values belong to the calculated collinear order, which may well not be the real one, and another order would have others.", "The couplings are from the energies of collinear orders, with the relaxed crystal held. 21 runs were made, in cells of up to 28 atoms. The k-meshes have 24 to 40 points.", "The Curie–Weiss temperature is much rougher than an ordering temperature, and can have the wrong sign where couplings compete.", "A coupling's neighbours are the number of such pairs that an atom of its first site has, on average.", "With the same couplings, quantum spins S would have mean-field and Curie–Weiss temperatures (S + 1)/S times as large as these classical ones.", "With a U the couplings and magnons may still be too strong. Classical spins order too low, which can hide that in the temperature.", "The remaining notes are on the crystal's structure and ground state.", "In our tests on oxides, the gap in r²SCAN with a U missed measured ones by 0.5 eV on average, and was about as often too wide as too narrow.", "r²SCAN+U can choose the wrong magnetic order, or give one to a crystal that really has none."], "caution": "Some of these results are doubtful; see the notes after them.", "structure": {"cell": {"a": 5.899, "b": 5.859, "c": 7.255, "beta": 108.8}, "sites": [["Ba", "2e", 0.2108, 0.25, 0.4308], ["Sr", "2e", 0.3039, 0.25, 0.9613], ["Cr", "2e", 0.7498, 0.25, 0.8123], ["O", "2e", 0.9173, 0.25, 0.0597], ["O", "2e", 0.9351, 0.25, 0.6623], ["O", "4f", 0.4571, 0.5191, 0.2384]], "relaxed_in": "r²SCAN+U (U = 1 eV on Cr)", "starting_structure": "a calculated one from the Alexandria database"}, "values": {"neel_temperature_K": 2.0, "mean_field_temperature_K": 3.2, "curie_weiss_temperature_K": -0.38, "model_keeps_the_order": null, "magnon_bandwidth_meV": null, "mean_spins_with_what_they_induce_μB": {"Cr": 2.0}, "chief_couplings": [{"pair": "Cr–Cr", "distance_Å": 4.42, "neighbours": 2, "spins": "half opposed", "J_meV": -0.06}, {"pair": "Cr–Cr", "distance_Å": 5.4, "neighbours": 2, "spins": "half opposed", "J_meV": 0.07}, {"pair": "Cr–Cr", "distance_Å": 5.46, "neighbours": 2, "spins": "half opposed", "J_meV": -0.07}, {"pair": "Cr–Cr", "distance_Å": 5.86, "neighbours": 2, "spins": "opposed", "J_meV": -0.17}, {"pair": "Cr–Cr", "distance_Å": 5.9, "neighbours": 2, "spins": "opposed", "J_meV": -0.09}, {"pair": "Cr–Cr", "distance_Å": 6.82, "neighbours": 2, "spins": "half opposed", "J_meV": 0.14}, {"pair": "Cr–Cr", "distance_Å": 7.26, "neighbours": 2, "spins": "opposed", "J_meV": -0.01}, {"pair": "Cr–Cr", "distance_Å": 7.74, "neighbours": 2, "spins": "parallel", "J_meV": 0.14}]}, "ground_state": {"method": "r²SCAN+U", "program": "dft", "energy_above_hull_meV_per_atom": 49, "magnetic_order": "antiferromagnetic", "kind_of_order_is_decided_in_this_method": false}, "notes_on_the_results": {"notes": ["They are fitted to E = −Σ J e·e over pairs of unit vectors, so a positive J favours parallel spins. There are 9 couplings, out to 8.3 Å, which take in those of longer bonds. Of the couplings, 1 is too small to tell from none, and taken as none. The fit misses the energies by 0.00 meV per spin, where those energies span 1.1 meV per spin.", "All of one atom's couplings add up to: Cr +0.82 meV. In such a sum each counts as positive where it favours this order. In the model, parallel spins lie 0.46 meV per spin above this order, with the structure held.", "Cooled in UppASD, the model ends in a spiral or canted state, under 0.01 meV per spin below this order. That gain is 0.6% of the cooled state's energy. In that state the Cr–Cr pairs at 6.82 Å that are opposed in this order have a mean cosine of −0.28, and the Cr–Cr pairs at 6.82 Å that are parallel in this order have a mean cosine of +0.49. The gain is under twice what the fit misses its own energies by, so it doesn't show which state is really lower.", "In a classical Monte Carlo (UppASD) the cooled state orders at 2.0 K, against 3.2 K in mean field. That state isn't the collinear order that was calculated, but is nearly level with it and has no net moment either, so its temperatures are taken for the crystal's.", "The remaining notes are on the crystal's structure and ground state.", "The magnetic order is undecided, since the lowest states are too close to rank with confidence.", "The gap depends on the order: in r²SCAN+U and on the same k-points, another state, with a net moment of 2.0 μB per formula unit, has a gap that is 0.19 eV narrower."]}, "run_times": {"this_property": ["r²SCAN+U single point, 19 runs (28 atoms, 24 k-points, spin-polarised): 10 to 25 s each on 16 vCPUs (AMD EPYC), summing to 4.6 min.", "r²SCAN+U single point, 2 runs (14 atoms, 40 k-points, spin-polarised): 19 to 28 s each on 4 vCPUs (AMD EPYC).", "UppASD, classical Heisenberg Monte Carlo temperature scan with the model's ground state (4 spins and 32 couplings per cell, supercells of some thousands of spins): 38 s on 16 vCPUs (Intel Xeon).", "Together these used 87 vCPU-minutes."]}}